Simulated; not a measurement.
{"series": "A free film of HfO2 with faces that come from the fluorite cube's {111}, 5 layers of cations thick, at its crystal's own lattice, with 2 × (O replaced by 2 F) on each face of the cell", "what_changes": "the phase and its face", "about": "These values are gathered from the members' own records, and the series may have further members that aren't given here. A pair of members is compared in the methods that have both. The methods disagree on it if two put it in opposite orders, each by more than any stated margin, and it's otherwise too close to tell if one is within that margin. Signs are counted likewise. A percentage is null where the mean size is within the margin. Agreement between methods doesn't show that they're right.", "quantities": [{"quantity": "the mean surface energy of its two faces, against free HF and H2O at 0 K, in J/m²", "methods_and_checks": ["Single points, in VASP unless another code is named, on r²SCAN+rVV10 structures that the learned potential PET-MAD searched, at 0 K with static nuclei. One-shot HSE06 is HSE06's energy and levels on r²SCAN+rVV10's orbitals, without self-consistency. It hasn't been checked against measurements. A search with twice the effort, from another seed, found a lower form, by over 0.02 J/m², in 3 of 34 films with an ending or moved ions that keep their phase. The largest gain was 0.09 J/m², or 8% of their mean surface energy. The records give the forms so found, but a film with no such start may have missed as much."], "members": [{"member": "cubic (Fm-3m), (111)", "note": "It has left its phase, as it was cut."}, {"member": "cubic P-43m (the rhombohedral R3m phase before any strain), (111)", "note": "It has left its phase, as it was cut. Its cut leaves two unlike faces."}, {"member": "monoclinic (P2₁/c), (-111)", "r²SCAN+rVV10": -0.102, "r²SCAN": -0.274, "PBEsol": -0.179, "LDA": -0.194, "one-shot HSE06": -0.227}, {"member": "monoclinic (P2₁/c), (111)", "r²SCAN+rVV10": 0.226, "r²SCAN": 0.033, "PBEsol": 0.102, "LDA": 0.17, "one-shot HSE06": 0.036}, {"member": "non-polar orthorhombic (Pbcn), (111)", "note": "The bare film that its change counts from is only metastable, 0.27 J/m² over one that has left the phase, in r²SCAN+rVV10.", "r²SCAN+rVV10": -0.063, "r²SCAN": -0.235, "PBEsol": -0.178, "LDA": -0.144, "one-shot HSE06": -0.228}, {"member": "polar orthorhombic (Pca2₁), (111)", "note": "Its faces have over 11 μC/cm² of uncancelled charge."}, {"member": "polar orthorhombic (Pmn2₁), (011)", "note": "A film that we count as having left this phase is 0.50 J/m² lower in r²SCAN+rVV10. Its faces have over 11 μC/cm² of uncancelled charge. Any faces with which it leaves its phase are passed over, so its faces needn't be those that it has at other thicknesses. It may be partway to the tetragonal (P4₂/nmc) phase, whose crystal, turned and evenly strained, fits its middle better than its own does: the atoms are a root-mean-square 0.21 Å off, against 0.25."}, {"member": "polar orthorhombic (Pmn2₁), (110)", "r²SCAN+rVV10": -0.022, "r²SCAN": -0.227, "PBEsol": -0.144, "LDA": -0.088, "one-shot HSE06": -0.228}, {"member": "rhombohedral (R3), (111)", "note": "It has left its phase, as it was cut."}, {"member": "tetragonal (P4₂/nmc), (101)", "note": "A film that we count as having left this phase is 0.07 J/m² lower in r²SCAN+rVV10. The bare film that its change counts from is only metastable, 0.09 J/m² over one that has left the phase, in r²SCAN+rVV10.", "r²SCAN+rVV10": -0.085, "r²SCAN": -0.315, "PBEsol": -0.205, "LDA": -0.104, "one-shot HSE06": -0.307}], "agreement": {"margin": 0.02, "all methods": {"on_each_member's_sign": {"agree": 5, "disagree": 0}, "on_each_pair's_order": {"agree": 4, "disagree": 2, "too_close_to_tell": 4}}, "r²SCAN against r²SCAN+rVV10": {"on_each_member's_sign": {"agree": 5, "disagree": 0}, "on_each_pair's_order": {"agree": 8, "disagree": 0, "too_close_to_tell": 2}, "mean_difference": -0.194, "mean_absolute_difference_as_percent_of_the_mean_size": 195.2, "mean_absolute_difference_in_changes_between_members_as_percent_of_their_mean_size": 20.7}, "PBEsol against r²SCAN+rVV10": {"on_each_member's_sign": {"agree": 5, "disagree": 0}, "on_each_pair's_order": {"agree": 8, "disagree": 0, "too_close_to_tell": 2}, "mean_difference": -0.112, "mean_absolute_difference_as_percent_of_the_mean_size": 112.0, "mean_absolute_difference_in_changes_between_members_as_percent_of_their_mean_size": 14.0}, "LDA against r²SCAN+rVV10": {"on_each_member's_sign": {"agree": 5, "disagree": 0}, "on_each_pair's_order": {"agree": 7, "disagree": 1, "too_close_to_tell": 2}, "mean_difference": -0.0628, "mean_absolute_difference_as_percent_of_the_mean_size": 63.1, "mean_absolute_difference_in_changes_between_members_as_percent_of_their_mean_size": 23.8}, "one-shot HSE06 against r²SCAN+rVV10": {"on_each_member's_sign": {"agree": 5, "disagree": 0}, "on_each_pair's_order": {"agree": 6, "disagree": 0, "too_close_to_tell": 4}, "mean_difference": -0.182, "mean_absolute_difference_as_percent_of_the_mean_size": 182.3, "mean_absolute_difference_in_changes_between_members_as_percent_of_their_mean_size": 32.7}}}, {"quantity": "the film's energy over the compound's usual crystal, against free HF and H2O at 0 K, in meV per cation", "methods_and_checks": ["Single points, in VASP unless another code is named, on r²SCAN+rVV10 structures that the learned potential PET-MAD searched, at 0 K with static nuclei. One-shot HSE06 is HSE06's energy and levels on r²SCAN+rVV10's orbitals, without self-consistency. It hasn't been checked against measurements. A search with twice the effort, from another seed, found a lower form, by over 0.02 J/m², in 3 of 34 films with an ending or moved ions that keep their phase. The largest gain was 0.09 J/m², or 8% of their mean surface energy. The records give the forms so found, but a film with no such start may have missed as much."], "members": [{"member": "cubic (Fm-3m), (111)", "note": "It has left its phase, as it was cut.", "r²SCAN+rVV10": 80.0, "r²SCAN": 26.7, "PBEsol": 52.5, "LDA": 66.7, "one-shot HSE06": 25.4}, {"member": "cubic P-43m (the rhombohedral R3m phase before any strain), (111)", "note": "It has left its phase, as it was cut. Its cut leaves two unlike faces.", "r²SCAN+rVV10": 78.7, "r²SCAN": 23.3, "PBEsol": 51.7, "LDA": 71.1, "one-shot HSE06": 21.9}, {"member": "monoclinic (P2₁/c), (-111)", "r²SCAN+rVV10": -27.8, "r²SCAN": -74.4, "PBEsol": -48.6, "LDA": -52.8, "one-shot HSE06": -61.6}, {"member": "monoclinic (P2₁/c), (111)", "r²SCAN+rVV10": 68.4, "r²SCAN": 10.1, "PBEsol": 30.8, "LDA": 51.4, "one-shot HSE06": 11.0}, {"member": "non-polar orthorhombic (Pbcn), (111)", "note": "The bare film that its change counts from is only metastable, 0.27 J/m² over one that has left the phase, in r²SCAN+rVV10.", "r²SCAN+rVV10": 101.6, "r²SCAN": 22.1, "PBEsol": 79.5, "LDA": 141.6, "one-shot HSE06": -3.0}, {"member": "polar orthorhombic (Pca2₁), (111)", "note": "Its faces have over 11 μC/cm² of uncancelled charge.", "r²SCAN+rVV10": 91.7, "r²SCAN": 46.6, "PBEsol": 69.6, "LDA": 75.6, "one-shot HSE06": 54.2}, {"member": "polar orthorhombic (Pmn2₁), (011)", "note": "A film that we count as having left this phase is 0.50 J/m² lower in r²SCAN+rVV10. Its faces have over 11 μC/cm² of uncancelled charge. Any faces with which it leaves its phase are passed over, so its faces needn't be those that it has at other thicknesses. It may be partway to the tetragonal (P4₂/nmc) phase, whose crystal, turned and evenly strained, fits its middle better than its own does: the atoms are a root-mean-square 0.21 Å off, against 0.25.", "r²SCAN+rVV10": 171.8, "r²SCAN": 134.3, "PBEsol": 146.6, "LDA": 133.4, "one-shot HSE06": 150.2}, {"member": "polar orthorhombic (Pmn2₁), (110)", "r²SCAN+rVV10": 103.6, "r²SCAN": 58.9, "PBEsol": 73.2, "LDA": 75.4, "one-shot HSE06": 69.8}, {"member": "rhombohedral (R3), (111)", "note": "It has left its phase, as it was cut.", "r²SCAN+rVV10": 79.3, "r²SCAN": 25.7, "PBEsol": 51.9, "LDA": 67.0, "one-shot HSE06": 25.9}, {"member": "tetragonal (P4₂/nmc), (101)", "note": "A film that we count as having left this phase is 0.07 J/m² lower in r²SCAN+rVV10. The bare film that its change counts from is only metastable, 0.09 J/m² over one that has left the phase, in r²SCAN+rVV10.", "r²SCAN+rVV10": 104.1, "r²SCAN": 59.6, "PBEsol": 77.6, "LDA": 85.6, "one-shot HSE06": 69.8}], "agreement": {"margin": 3.0, "all methods": {"on_each_member's_sign": {"agree": 9, "disagree": 0, "too_close_to_tell": 1}, "on_each_pair's_order": {"agree": 32, "disagree": 10, "too_close_to_tell": 3}}, "r²SCAN against r²SCAN+rVV10": {"on_each_member's_sign": {"agree": 10, "disagree": 0}, "on_each_pair's_order": {"agree": 35, "disagree": 3, "too_close_to_tell": 7}, "mean_difference": -51.9, "mean_absolute_difference_as_percent_of_the_mean_size": 57.2, "mean_absolute_difference_in_changes_between_members_as_percent_of_their_mean_size": 24.9}, "PBEsol against r²SCAN+rVV10": {"on_each_member's_sign": {"agree": 10, "disagree": 0}, "on_each_pair's_order": {"agree": 39, "disagree": 0, "too_close_to_tell": 6}, "mean_difference": -26.7, "mean_absolute_difference_as_percent_of_the_mean_size": 29.4, "mean_absolute_difference_in_changes_between_members_as_percent_of_their_mean_size": 10.8}, "LDA against r²SCAN+rVV10": {"on_each_member's_sign": {"agree": 10, "disagree": 0}, "on_each_pair's_order": {"agree": 37, "disagree": 1, "too_close_to_tell": 7}, "mean_difference": -13.6, "mean_absolute_difference_as_percent_of_the_mean_size": 23.9, "mean_absolute_difference_in_changes_between_members_as_percent_of_their_mean_size": 41.3}, "one-shot HSE06 against r²SCAN+rVV10": {"on_each_member's_sign": {"agree": 9, "disagree": 0, "too_close_to_tell": 1}, "on_each_pair's_order": {"agree": 34, "disagree": 5, "too_close_to_tell": 6}, "mean_difference": -48.8, "mean_absolute_difference_as_percent_of_the_mean_size": 53.8, "mean_absolute_difference_in_changes_between_members_as_percent_of_their_mean_size": 49.1}}}, {"quantity": "the film's gap, in eV", "methods_and_checks": ["Single points, in VASP unless another code is named, on r²SCAN+rVV10 structures that the learned potential PET-MAD searched, at 0 K with static nuclei. One-shot HSE06 is HSE06's energy and levels on r²SCAN+rVV10's orbitals, without self-consistency. The crystals' ionisation energies in HSE06, one-shot or self-consistent, against 9 from photoemission on oxides and GaN: 7% off on average (our mark is 10%), and 3 are too large in size; the changes between them are 71% off (mark 50%), and 24 of 27 go the right way. This missed our marks. A search with twice the effort, from another seed, found a lower form, by over 0.02 J/m², in 3 of 34 films with an ending or moved ions that keep their phase. The largest gain was 0.09 J/m², or 8% of their mean surface energy. The records give the forms so found, but a film with no such start may have missed as much. One-shot gaps are wider than self-consistent ones by 10% in TiO2, 32% in CeO2, and within 5% of them in our other compounds that had both."], "members": [{"member": "cubic (Fm-3m), (111)", "note": "It has left its phase, as it was cut.", "r²SCAN+rVV10": 5.43, "one-shot HSE06": 6.69}, {"member": "cubic P-43m (the rhombohedral R3m phase before any strain), (111)", "note": "It has left its phase, as it was cut. Its cut leaves two unlike faces.", "r²SCAN+rVV10": 5.44, "one-shot HSE06": 6.71}, {"member": "monoclinic (P2₁/c), (-111)", "r²SCAN+rVV10": 4.69, "one-shot HSE06": 5.89}, {"member": "monoclinic (P2₁/c), (111)", "r²SCAN+rVV10": 4.73, "one-shot HSE06": 5.95}, {"member": "non-polar orthorhombic (Pbcn), (111)", "note": "The bare film that its change counts from is only metastable, 0.27 J/m² over one that has left the phase, in r²SCAN+rVV10.", "r²SCAN+rVV10": 5.31, "one-shot HSE06": 6.55}, {"member": "polar orthorhombic (Pca2₁), (111)", "note": "Its faces have over 11 μC/cm² of uncancelled charge.", "r²SCAN+rVV10": 3.82, "one-shot HSE06": 5.14}, {"member": "polar orthorhombic (Pmn2₁), (011)", "note": "A film that we count as having left this phase is 0.50 J/m² lower in r²SCAN+rVV10. Its faces have over 11 μC/cm² of uncancelled charge. Any faces with which it leaves its phase are passed over, so its faces needn't be those that it has at other thicknesses. It may be partway to the tetragonal (P4₂/nmc) phase, whose crystal, turned and evenly strained, fits its middle better than its own does: the atoms are a root-mean-square 0.21 Å off, against 0.25.", "r²SCAN+rVV10": 3.94, "one-shot HSE06": 5.2}, {"member": "polar orthorhombic (Pmn2₁), (110)", "r²SCAN+rVV10": 4.48, "one-shot HSE06": 5.73}, {"member": "rhombohedral (R3), (111)", "note": "It has left its phase, as it was cut.", "r²SCAN+rVV10": 5.43, "one-shot HSE06": 6.7}, {"member": "tetragonal (P4₂/nmc), (101)", "note": "A film that we count as having left this phase is 0.07 J/m² lower in r²SCAN+rVV10. The bare film that its change counts from is only metastable, 0.09 J/m² over one that has left the phase, in r²SCAN+rVV10.", "r²SCAN+rVV10": 5.37, "one-shot HSE06": 6.61}], "agreement": {"margin": 0.05, "one-shot HSE06 against r²SCAN+rVV10": {"on_each_member's_sign": {"agree": 10, "disagree": 0}, "on_each_pair's_order": {"agree": 41, "disagree": 0, "too_close_to_tell": 4}, "mean_difference": 1.25, "mean_absolute_difference_as_percent_of_the_mean_size": 25.8, "mean_absolute_difference_in_changes_between_members_as_percent_of_their_mean_size": 5.1}}}, {"quantity": "the crystal's ionisation energy through the film's faces, as their mean, in eV", "methods_and_checks": ["Single points, in VASP unless another code is named, on r²SCAN+rVV10 structures that the learned potential PET-MAD searched, at 0 K with static nuclei. One-shot HSE06 is HSE06's energy and levels on r²SCAN+rVV10's orbitals, without self-consistency. The crystals' ionisation energies in HSE06, one-shot or self-consistent, against 9 from photoemission on oxides and GaN: 7% off on average (our mark is 10%), and 3 are too large in size; the changes between them are 71% off (mark 50%), and 24 of 27 go the right way. This missed our marks. A search with twice the effort, from another seed, found a lower form, by over 0.02 J/m², in 3 of 34 films with an ending or moved ions that keep their phase. The largest gain was 0.09 J/m², or 8% of their mean surface energy. The records give the forms so found, but a film with no such start may have missed as much. One-shot gaps are wider than self-consistent ones by 10% in TiO2, 32% in CeO2, and within 5% of them in our other compounds that had both."], "members": [{"member": "cubic (Fm-3m), (111)", "note": "It has left its phase, as it was cut."}, {"member": "cubic P-43m (the rhombohedral R3m phase before any strain), (111)", "note": "It has left its phase, as it was cut. Its cut leaves two unlike faces."}, {"member": "monoclinic (P2₁/c), (-111)", "r²SCAN+rVV10": 8.31, "one-shot HSE06": 9.05}, {"member": "monoclinic (P2₁/c), (111)", "r²SCAN+rVV10": 8.55, "one-shot HSE06": 9.28}, {"member": "non-polar orthorhombic (Pbcn), (111)", "note": "The bare film that its change counts from is only metastable, 0.27 J/m² over one that has left the phase, in r²SCAN+rVV10.", "r²SCAN+rVV10": 9.19, "one-shot HSE06": 9.93}, {"member": "polar orthorhombic (Pca2₁), (111)", "note": "Its faces have over 11 μC/cm² of uncancelled charge."}, {"member": "polar orthorhombic (Pmn2₁), (011)", "note": "A film that we count as having left this phase is 0.50 J/m² lower in r²SCAN+rVV10. Its faces have over 11 μC/cm² of uncancelled charge. Any faces with which it leaves its phase are passed over, so its faces needn't be those that it has at other thicknesses. It may be partway to the tetragonal (P4₂/nmc) phase, whose crystal, turned and evenly strained, fits its middle better than its own does: the atoms are a root-mean-square 0.21 Å off, against 0.25."}, {"member": "polar orthorhombic (Pmn2₁), (110)", "r²SCAN+rVV10": 8.66, "one-shot HSE06": 9.41}, {"member": "rhombohedral (R3), (111)", "note": "It has left its phase, as it was cut."}, {"member": "tetragonal (P4₂/nmc), (101)", "note": "A film that we count as having left this phase is 0.07 J/m² lower in r²SCAN+rVV10. The bare film that its change counts from is only metastable, 0.09 J/m² over one that has left the phase, in r²SCAN+rVV10.", "r²SCAN+rVV10": 9.21, "one-shot HSE06": 9.92}], "agreement": {"margin": 0.05, "one-shot HSE06 against r²SCAN+rVV10": {"on_each_member's_sign": {"agree": 5, "disagree": 0}, "on_each_pair's_order": {"agree": 9, "disagree": 0, "too_close_to_tell": 1}, "mean_difference": 0.734, "mean_absolute_difference_as_percent_of_the_mean_size": 8.4, "mean_absolute_difference_in_changes_between_members_as_percent_of_their_mean_size": 3.7}}}, {"quantity": "the energy of the change from the bare film, against free HF and H2O at 0 K, in eV for each (O replaced by 2 F)", "methods_and_checks": ["Single points, in VASP unless another code is named, on r²SCAN+rVV10 structures that the learned potential PET-MAD searched, at 0 K with static nuclei. One-shot HSE06 is HSE06's energy and levels on r²SCAN+rVV10's orbitals, without self-consistency. It hasn't been checked against measurements. A search with twice the effort, from another seed, found a lower form, by over 0.02 J/m², in 3 of 34 films with an ending or moved ions that keep their phase. The largest gain was 0.09 J/m², or 8% of their mean surface energy. The records give the forms so found, but a film with no such start may have missed as much."], "members": [{"member": "cubic (Fm-3m), (111)", "note": "It has left its phase, as it was cut.", "r²SCAN+rVV10": -2.462, "r²SCAN": -2.527, "PBEsol": -2.185, "LDA": -2.281, "one-shot HSE06": -2.41}, {"member": "cubic P-43m (the rhombohedral R3m phase before any strain), (111)", "note": "It has left its phase, as it was cut. Its cut leaves two unlike faces.", "r²SCAN+rVV10": -2.423, "r²SCAN": -2.478, "PBEsol": -2.15, "LDA": -2.254, "one-shot HSE06": -2.372}, {"member": "monoclinic (P2₁/c), (-111)", "r²SCAN+rVV10": -2.185, "r²SCAN": -2.088, "PBEsol": -1.845, "LDA": -2.162, "one-shot HSE06": -1.845}, {"member": "monoclinic (P2₁/c), (111)", "r²SCAN+rVV10": -2.281, "r²SCAN": -2.205, "PBEsol": -1.971, "LDA": -2.236, "one-shot HSE06": -1.993}, {"member": "non-polar orthorhombic (Pbcn), (111)", "note": "The bare film that its change counts from is only metastable, 0.27 J/m² over one that has left the phase, in r²SCAN+rVV10.", "r²SCAN+rVV10": -2.657, "r²SCAN": -2.587, "PBEsol": -2.327, "LDA": -2.576, "one-shot HSE06": -2.377}, {"member": "polar orthorhombic (Pca2₁), (111)", "note": "Its faces have over 11 μC/cm² of uncancelled charge.", "r²SCAN+rVV10": -2.237, "r²SCAN": -2.18, "PBEsol": -1.945, "LDA": -2.204, "one-shot HSE06": -1.99}, {"member": "polar orthorhombic (Pmn2₁), (110)", "r²SCAN+rVV10": -2.447, "r²SCAN": -2.388, "PBEsol": -2.155, "LDA": -2.426, "one-shot HSE06": -2.211}, {"member": "tetragonal (P4₂/nmc), (101)", "note": "A film that we count as having left this phase is 0.07 J/m² lower in r²SCAN+rVV10. The bare film that its change counts from is only metastable, 0.09 J/m² over one that has left the phase, in r²SCAN+rVV10.", "r²SCAN+rVV10": -2.29, "r²SCAN": -2.275, "PBEsol": -2.018, "LDA": -2.206, "one-shot HSE06": -2.106}], "agreement": {"margin": 0.03, "all methods": {"on_each_member's_sign": {"agree": 8, "disagree": 0}, "on_each_pair's_order": {"agree": 19, "disagree": 3, "too_close_to_tell": 6}}, "r²SCAN against r²SCAN+rVV10": {"on_each_member's_sign": {"agree": 8, "disagree": 0}, "on_each_pair's_order": {"agree": 24, "disagree": 0, "too_close_to_tell": 4}, "mean_difference": 0.0318, "mean_absolute_difference_as_percent_of_the_mean_size": 2.6, "mean_absolute_difference_in_changes_between_members_as_percent_of_their_mean_size": 38.7}, "PBEsol against r²SCAN+rVV10": {"on_each_member's_sign": {"agree": 8, "disagree": 0}, "on_each_pair's_order": {"agree": 24, "disagree": 0, "too_close_to_tell": 4}, "mean_difference": 0.298, "mean_absolute_difference_as_percent_of_the_mean_size": 12.6, "mean_absolute_difference_in_changes_between_members_as_percent_of_their_mean_size": 17.0}, "LDA against r²SCAN+rVV10": {"on_each_member's_sign": {"agree": 8, "disagree": 0}, "on_each_pair's_order": {"agree": 22, "disagree": 0, "too_close_to_tell": 6}, "mean_difference": 0.0796, "mean_absolute_difference_as_percent_of_the_mean_size": 3.4, "mean_absolute_difference_in_changes_between_members_as_percent_of_their_mean_size": 40.3}, "one-shot HSE06 against r²SCAN+rVV10": {"on_each_member's_sign": {"agree": 8, "disagree": 0}, "on_each_pair's_order": {"agree": 22, "disagree": 1, "too_close_to_tell": 5}, "mean_difference": 0.21, "mean_absolute_difference_as_percent_of_the_mean_size": 8.8, "mean_absolute_difference_in_changes_between_members_as_percent_of_their_mean_size": 69.2}}}, {"quantity": "the mean surface stress, in N/m", "methods_and_checks": ["Single points, in VASP unless another code is named, on r²SCAN+rVV10 structures that the learned potential PET-MAD searched, at 0 K with static nuclei. One-shot HSE06 is HSE06's energy and levels on r²SCAN+rVV10's orbitals, without self-consistency. It hasn't been checked against measurements. A search with twice the effort, from another seed, found a lower form, by over 0.02 J/m², in 3 of 34 films with an ending or moved ions that keep their phase. The largest gain was 0.09 J/m², or 8% of their mean surface energy. The records give the forms so found, but a film with no such start may have missed as much."], "members": [{"member": "cubic (Fm-3m), (111)", "note": "It has left its phase, as it was cut."}, {"member": "cubic P-43m (the rhombohedral R3m phase before any strain), (111)", "note": "It has left its phase, as it was cut. Its cut leaves two unlike faces."}, {"member": "monoclinic (P2₁/c), (-111)", "r²SCAN+rVV10": 0.92}, {"member": "monoclinic (P2₁/c), (111)", "r²SCAN+rVV10": 1.95}, {"member": "non-polar orthorhombic (Pbcn), (111)", "note": "The bare film that its change counts from is only metastable, 0.27 J/m² over one that has left the phase, in r²SCAN+rVV10.", "r²SCAN+rVV10": 0.69}, {"member": "polar orthorhombic (Pca2₁), (111)", "note": "Its faces have over 11 μC/cm² of uncancelled charge."}, {"member": "polar orthorhombic (Pmn2₁), (011)", "note": "A film that we count as having left this phase is 0.50 J/m² lower in r²SCAN+rVV10. Its faces have over 11 μC/cm² of uncancelled charge. Any faces with which it leaves its phase are passed over, so its faces needn't be those that it has at other thicknesses. It may be partway to the tetragonal (P4₂/nmc) phase, whose crystal, turned and evenly strained, fits its middle better than its own does: the atoms are a root-mean-square 0.21 Å off, against 0.25."}, {"member": "polar orthorhombic (Pmn2₁), (110)", "r²SCAN+rVV10": 1.81}, {"member": "rhombohedral (R3), (111)", "note": "It has left its phase, as it was cut."}, {"member": "tetragonal (P4₂/nmc), (101)", "note": "A film that we count as having left this phase is 0.07 J/m² lower in r²SCAN+rVV10. The bare film that its change counts from is only metastable, 0.09 J/m² over one that has left the phase, in r²SCAN+rVV10.", "r²SCAN+rVV10": 2.3}]}, {"quantity": "the vacuum's level beside the polarisation's negative face, over that beside its positive one, in eV", "methods_and_checks": ["Single points, in VASP unless another code is named, on r²SCAN+rVV10 structures that the learned potential PET-MAD searched, at 0 K with static nuclei. One-shot HSE06 is HSE06's energy and levels on r²SCAN+rVV10's orbitals, without self-consistency. It hasn't been checked against measurements. A search with twice the effort, from another seed, found a lower form, by over 0.02 J/m², in 3 of 34 films with an ending or moved ions that keep their phase. The largest gain was 0.09 J/m², or 8% of their mean surface energy. The records give the forms so found, but a film with no such start may have missed as much."], "members": [{"member": "polar orthorhombic (Pca2₁), (111)", "note": "Its faces have over 11 μC/cm² of uncancelled charge.", "r²SCAN+rVV10": 1.66, "r²SCAN": 1.66, "PBEsol": 1.5, "LDA": 1.49}, {"member": "polar orthorhombic (Pmn2₁), (011)", "note": "A film that we count as having left this phase is 0.50 J/m² lower in r²SCAN+rVV10. Its faces have over 11 μC/cm² of uncancelled charge. Any faces with which it leaves its phase are passed over, so its faces needn't be those that it has at other thicknesses. It may be partway to the tetragonal (P4₂/nmc) phase, whose crystal, turned and evenly strained, fits its middle better than its own does: the atoms are a root-mean-square 0.21 Å off, against 0.25.", "r²SCAN+rVV10": 1.85, "r²SCAN": 1.86, "PBEsol": 1.69, "LDA": 1.68}, {"member": "rhombohedral (R3), (111)", "note": "It has left its phase, as it was cut.", "r²SCAN+rVV10": 0.0, "r²SCAN": 0.0, "PBEsol": 0.0, "LDA": 0.0}], "agreement": {"margin": 0.05, "all methods": {"on_each_member's_sign": {"agree": 2, "disagree": 0, "too_close_to_tell": 1}, "on_each_pair's_order": {"agree": 3, "disagree": 0}}, "r²SCAN against r²SCAN+rVV10": {"on_each_member's_sign": {"agree": 2, "disagree": 0, "too_close_to_tell": 1}, "on_each_pair's_order": {"agree": 3, "disagree": 0}, "mean_difference": 0.00333, "mean_absolute_difference_as_percent_of_the_mean_size": 0.3, "mean_absolute_difference_in_changes_between_members_as_percent_of_their_mean_size": 0.5}, "PBEsol against r²SCAN+rVV10": {"on_each_member's_sign": {"agree": 2, "disagree": 0, "too_close_to_tell": 1}, "on_each_pair's_order": {"agree": 3, "disagree": 0}, "mean_difference": -0.107, "mean_absolute_difference_as_percent_of_the_mean_size": 9.1, "mean_absolute_difference_in_changes_between_members_as_percent_of_their_mean_size": 8.6}, "LDA against r²SCAN+rVV10": {"on_each_member's_sign": {"agree": 2, "disagree": 0, "too_close_to_tell": 1}, "on_each_pair's_order": {"agree": 3, "disagree": 0}, "mean_difference": -0.113, "mean_absolute_difference_as_percent_of_the_mean_size": 9.7, "mean_absolute_difference_in_changes_between_members_as_percent_of_their_mean_size": 9.2}}}, {"quantity": "the polar shift in the film's middle, as a percentage of the crystal's", "methods_and_checks": ["Single points, in VASP unless another code is named, on r²SCAN+rVV10 structures that the learned potential PET-MAD searched, at 0 K with static nuclei. One-shot HSE06 is HSE06's energy and levels on r²SCAN+rVV10's orbitals, without self-consistency. It hasn't been checked against measurements. A search with twice the effort, from another seed, found a lower form, by over 0.02 J/m², in 3 of 34 films with an ending or moved ions that keep their phase. The largest gain was 0.09 J/m², or 8% of their mean surface energy. The records give the forms so found, but a film with no such start may have missed as much."], "members": [{"member": "polar orthorhombic (Pca2₁), (111)", "note": "Its faces have over 11 μC/cm² of uncancelled charge.", "r²SCAN+rVV10": 70.0}, {"member": "polar orthorhombic (Pmn2₁), (011)", "note": "A film that we count as having left this phase is 0.50 J/m² lower in r²SCAN+rVV10. Its faces have over 11 μC/cm² of uncancelled charge. Any faces with which it leaves its phase are passed over, so its faces needn't be those that it has at other thicknesses. It may be partway to the tetragonal (P4₂/nmc) phase, whose crystal, turned and evenly strained, fits its middle better than its own does: the atoms are a root-mean-square 0.21 Å off, against 0.25.", "r²SCAN+rVV10": 29.0}, {"member": "polar orthorhombic (Pmn2₁), (110)", "r²SCAN+rVV10": 96.0}, {"member": "rhombohedral (R3), (111)", "note": "It has left its phase, as it was cut."}]}]}